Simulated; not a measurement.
{"formula": "PtRh2S4", "space_group": "Fd-3m", "property": "electric field gradients and quadrupole couplings", "method": {"name": "r²SCAN", "program": "dft", "known_error": "In our tests on 74 crystals, 83 quadrupole couplings of various elements lay typically 10% from the measured ones, and within 25% four times in five, though small ones can be far off."}, "notes": ["The gradients are for atoms at rest. Vzz is the tensor's principal value of largest size. A coupling is the size of eQVzz/h, for the isotope's tabulated quadrupole moment Q (Stone, IAEA, INDC(NDS)-0833, 2021).", "Spin–orbit coupling is left out, which can move the gradients at and beside Pt. In our tests it moved some heavy elements' by next to nothing, and Bi's in Bi₂Se₃ by over half."], "caution": "Some of these results are doubtful; see the notes after them.", "structure": {"origin_choice": 2, "cell": {"a": 9.865}, "sites": [["Pt", "8a", 0.125, 0.125, 0.125], ["Rh", "16d", 0.5, 0.5, 0.5], ["S", "32e", 0.2602, 0.2602, 0.2602]], "relaxed_in": "r²SCAN", "starting_structure": "a guess, made by putting other elements into another crystal's structure, and relaxing or resizing it with learned potentials"}, "values": {"sites": {"Pt": {"Vzz_1e21_V_per_m2": 0.0}, "Rh": {"Vzz_1e21_V_per_m2": -4.69, "asymmetry": 0.0}, "S": {"Vzz_1e21_V_per_m2": 3.66, "asymmetry": 0.0, "Vzz_axis": "along ⟨111⟩ (towards a neighbouring Pt)", "isotope": "33S", "quadrupole_coupling_size_MHz": 6.14, "highest_NQR_line_MHz": 3.07}}}, "ground_state": {"method": "r²SCAN", "program": "dft", "energy_above_hull_meV_per_atom": 86, "magnetic_order": "none"}, "notes_on_the_results": {"notes": ["Among the atoms of S, Vzz lies along 4 different directions.", "By Löwdin's projections, S's p orbital along the axis of Vzz holds 1.43 electrons, and the two across it 1.48 each on average. These counts move charge from anions to cations, so they compare only between sites with like neighbours, and to about 0.03 electron. In our tests an imbalance of under 0.2 electron followed the gradient poorly.", "At Rh, a coarser mesh of k-points may change the gradient by up to a quarter, or by 0.04 × 10²¹ V/m² where it is small."]}, "run_times": {"this_property": ["r²SCAN single point with electric field gradients, 2 runs (14 atoms): 13 s (7×7×7 k-mesh) and 18 s (9×9×9 k-mesh) on 4 vCPUs (AMD EPYC).", "r²SCAN single point (14 atoms, 7×7×7 k-mesh): 16 s on 4 vCPUs (AMD EPYC).", "Together these used 3.1 vCPU-minutes."]}}